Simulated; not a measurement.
{"formula": "K2Y2HfTe6", "space_group": "C2/m", "property": "electric field gradients and quadrupole couplings", "method": {"name": "r²SCAN+rVV10", "program": "dft", "known_error": "In our tests on 74 crystals, 83 quadrupole couplings of various elements lay typically 10% from the measured ones, and within 25% four times in five, though small ones can be far off."}, "notes": ["The gradients are for atoms at rest. Vzz is the tensor's principal value of largest size. A coupling is the size of eQVzz/h, for the isotope's tabulated quadrupole moment Q (Stone, IAEA, INDC(NDS)-0833, 2021). A site's number counts its element's sites in the structure's order.", "Spin–orbit coupling is left out, which can move the gradients at and beside Hf and Te. In our tests it moved some heavy elements' by next to nothing, and Bi's in Bi₂Se₃ by over half.", "The remaining notes are on the crystal's structure and ground state.", "Without spin–orbit coupling, a narrow gap in r²SCAN+rVV10 of a compound of Sb, Te, Hg or Tl can be too wide as well as too narrow.", "With spin–orbit coupling a gap in r²SCAN+rVV10 is usually too narrow, so it needn't be nearer the real one than the gap without."], "structure": {"cell": {"a": 7.484, "b": 12.902, "c": 8.633, "beta": 107.56}, "sites": [["K", "4g", 0, 0.1721, 0], ["Y", "4h", 0, 0.332, 0.5], ["Hf", "2c", 0, 0, 0.5], ["Te", "4i", 0.2466, 0, 0.2941], ["Te", "8j", 0.2329, 0.1568, 0.7084]], "relaxed_in": "r²SCAN+rVV10", "starting_structure": "a calculated one from the Alexandria database"}, "values": {"sites": {"K": {"Vzz_1e21_V_per_m2": -0.9, "asymmetry": 0.21, "Vzz_axis": "at 48° to its shortest bond (to Te)", "isotope": "39K", "quadrupole_coupling_size_MHz": 1.32, "highest_NQR_line_MHz": 0.663}, "Y": {"Vzz_1e21_V_per_m2": -0.63, "asymmetry": 0.66}, "Hf": {"Vzz_1e21_V_per_m2": -4.14, "asymmetry": 0.58, "isotope": "177Hf", "quadrupole_coupling_size_MHz": 337, "highest_NQR_line_MHz": 69.8}, "Te1": {"Vzz_1e21_V_per_m2": 6.26, "asymmetry": 0.19}, "Te2": {"Vzz_1e21_V_per_m2": 6.16, "asymmetry": 0.07}}}, "ground_state": {"method": "r²SCAN+rVV10", "program": "dft", "energy_above_hull_meV_per_atom": 31, "magnetic_order": "none"}, "run_times": {"this_property": ["r²SCAN+rVV10 single point with electric field gradients (11 atoms, 100 k-points): 12 s on 16 vCPUs (Intel Xeon)."]}}